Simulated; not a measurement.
{"formula": "Gd4Si3S12", "space_group": "R3c", "property": "electric field gradients and quadrupole couplings", "method": {"name": "r²SCAN", "program": "dft", "known_error": "In our tests on 74 crystals, none a known magnet or with a U, 83 quadrupole couplings lay typically 10% from the measured ones, but small ones can be far off, and in four salts with nearly degenerate d orbitals Fe's Mössbauer splittings were mostly 1.6 to 3 times too large."}, "notes": ["The gradients are for atoms at rest. Vzz is the tensor's principal value of largest size. A coupling is the size of eQVzz/h, for the isotope's tabulated quadrupole moment Q (Stone, IAEA, INDC(NDS)-0833, 2021). A site's number counts its element's sites in the structure's order.", "Spin–orbit coupling is left out, which can move the gradients at and beside Gd. In our tests it moved some heavy elements' by next to nothing, and Bi's in Bi₂Se₃ by over half.", "The gradient at Gd1 and Gd2 is less sure than the known error says: in our tests on three metals, Gd's was 0.4 to 1.6 times the measured one.", "The gradients are those of the magnetic state, whose order, uneven filling of the orbitals or slight distortion can give a site a gradient or an asymmetry that the structure's symmetry forbids. Where it makes a site's atoms differ, the largest is given. An NQR line leaves out the hyperfine field of that order, which would split it.", "The remaining notes are on the crystal's structure and ground state.", "A real form can lie above another if it is made at high pressure or temperature. DFT can also misrank two forms, as r²SCAN puts rutile above anatase, and hcp Co above bcc.", "The gap in r²SCAN is typically 20 to 30% too narrow, by our tests.", "r²SCAN can choose the wrong magnetic order, or give one to a crystal that really has none."], "caution": "Some of these results are doubtful; see the notes after them.", "structure": {"cell": {"a": 19.02, "c": 7.794}, "sites": [["Gd", "6a", 0, 0, 0], ["Gd", "18b", 0.006, 0.234, 0.2152], ["Si", "18b", 0.1474, 0.4676, 0.3296], ["S", "18b", 0.0652, 0.3982, 0.5275], ["S", "18b", 0.0856, 0.203, 0.5107], ["S", "18b", 0.1244, 0.0619, 0.2491], ["S", "18b", 0.151, 0.3802, 0.1685]], "relaxed_in": "r²SCAN", "starting_structure": "a calculated one from the Materials Project"}, "values": {"sites": {"Gd1": {"Vzz_1e21_V_per_m2": -10.4, "asymmetry": 0.0, "isotope": "155Gd", "quadrupole_coupling_size_MHz": 320, "highest_NQR_line_MHz": 160}, "Gd2": {"Vzz_1e21_V_per_m2": 13.0, "asymmetry": 0.9, "isotope": "155Gd", "quadrupole_coupling_size_MHz": 401, "highest_NQR_line_MHz": 226}, "Si": {"Vzz_1e21_V_per_m2": 1.99, "asymmetry": 0.8}, "S1": {"Vzz_1e21_V_per_m2": 11.8, "asymmetry": 0.44, "Vzz_axis": "towards a neighbouring Si", "isotope": "33S", "quadrupole_coupling_size_MHz": 19.7, "highest_NQR_line_MHz": 10.2}, "S2": {"Vzz_1e21_V_per_m2": 9.33, "asymmetry": 0.52, "Vzz_axis": "towards a neighbouring Si", "isotope": "33S", "quadrupole_coupling_size_MHz": 15.7, "highest_NQR_line_MHz": 8.17}, "S3": {"Vzz_1e21_V_per_m2": 9.07, "asymmetry": 0.24, "Vzz_axis": "towards a neighbouring Si", "isotope": "33S", "quadrupole_coupling_size_MHz": 15.2, "highest_NQR_line_MHz": 7.68}, "S4": {"Vzz_1e21_V_per_m2": 8.79, "asymmetry": 0.39, "Vzz_axis": "towards a neighbouring Si", "isotope": "33S", "quadrupole_coupling_size_MHz": 14.7, "highest_NQR_line_MHz": 7.55}}}, "ground_state": {"method": "r²SCAN", "program": "dft", "energy_above_hull_meV_per_atom": 15, "magnetic_order": "antiferromagnetic", "kind_of_order_is_decided_in_this_method": false}, "notes_on_the_results": {"notes": ["By Löwdin's projections, S1's p orbital along the axis of Vzz holds 1.35 electrons, and the two across it 1.69 each on average; S2's p orbital along the axis of Vzz holds 1.37 electrons, and the two across it 1.67 each on average; S3's p orbital along the axis of Vzz holds 1.39 electrons, and the two across it 1.65 each on average. These counts move charge from anions to cations, so they compare only between sites with like neighbours, and to about 0.03 electron. In our tests such counts followed large changes of a gradient, but not always those of about 10%.", "Where the asymmetry is near 1, Vzz's sign and axis say little.", "The remaining notes are on the crystal's structure and ground state.", "The crystal lies 15 meV per atom above another structure of this formula, a measured one (COD 1535101) in space group P2_1/c.", "The magnetic order is undecided, since the lowest states are too close to rank with confidence."]}, "run_times": {"this_property": ["r²SCAN single point with electric field gradients (38 atoms, 80 k-points, spin-polarised): 7.6 min on 16 vCPUs (AMD EPYC).", "r²SCAN single point (38 atoms, 80 k-points, spin-polarised): 9.9 min on 16 vCPUs (AMD EPYC).", "Together these used 4.7 vCPU-hours."]}}